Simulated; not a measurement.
{"formula": "NaPaSe2S", "space_group": "Cmcm", "property": "relaxed structure and formation energy", "method": {"name": "r²SCAN+rVV10", "program": "dft", "known_error": "On compounds of Pa to Cm in our tests, with or without rVV10, it missed over 50 measured formation enthalpies by 0.07 to 0.08 eV per atom and 147 volumes by 2.2% on average. Its competing phases and elements may have used any of our builds. Put on one zero, their energies agreed within 0.13 meV per atom in nine of ten, but about one magnetic run in fifty ended in another state."}, "notes": ["A learned potential took the relaxation's first steps, and DFT finished it. No distortion of lower symmetry was looked for, except any that an order of spins or orbitals brings, so the crystal may be unstable against one.", "The values with spin–orbit coupling rest on a further run, with no atom moved. All the others leave it out. With Pa to Cm we haven't tested the coupling's effect on the formation energy against measurement, and it can differ much between functionals and between programs.", "The hull is built from a list of measured and predicted phases of these elements, in the same method. Most of those were relaxed by a learned potential and then loosely by DFT, which in a few left the potential's cell as it was.", "In our tests the cohesive energies of Th to Cm missed by up to 1 eV per atom.", "Our list of phases has no other structure of this formula, so none was compared.", "Few compounds of Pa have been made, so a missing competing phase is likelier than usual.", "Protactinium has no stable isotope, so this crystal is radioactive.", "The gap in r²SCAN+rVV10 is typically 20 to 30% too narrow, by our tests.", "With spin–orbit coupling a gap in r²SCAN+rVV10 is usually too narrow, so it needn't be nearer the real one than the gap without."], "values": {"formation_energy_eV_per_atom": -1.554, "energy_above_hull_meV_per_atom": 42, "cohesive_energy_eV_per_atom": 4.85, "band_gap_eV": 1.5, "gap_is_direct": false, "least_direct_gap_eV": 1.57, "density_g_per_cm3": 5.65, "volume_Å3_per_atom": 26.11, "magnetic_order": "none", "formation_energy_with_spin_orbit_eV_per_atom": -1.569, "band_gap_with_spin_orbit_eV": 1.31, "least_direct_gap_with_spin_orbit_eV": 1.4, "dimensions_of_bonding": 3, "is_polar": false, "nearest_neighbours_Å": {"Pa–S": 2.64, "Pa–Se": 2.77, "Na–S": 2.86}, "neighbours": {"Na": "2 S at 2.86 Å (92° apart) and 6 Se (4 at 3.27 and 2 at 3.34 Å)", "Pa": "2 S at 2.64 Å and 4 Se at 2.77 Å [PaS₂Se₄ octahedron, angles 84 to 96°]", "Se": "2 Pa at 2.77 Å (96° apart) and 3 Na (2 at 3.27 and 1 at 3.34 Å)", "S": "2 Pa at 2.64 Å and 2 Na at 2.86 Å"}, "lowest_mixture_of_other_formulas": [{"formula": "Na3PaSe4", "space_group": "P2/c", "share_of_atoms": 0.436, "formation_energy_eV_per_atom": -1.528, "structure_is_by_analogy": true}, {"formula": "NaPa2S5", "space_group": "P2_1/c", "share_of_atoms": 0.291, "formation_energy_eV_per_atom": -1.836, "structure_is_by_analogy": true}, {"formula": "PaSe3", "space_group": "P2_1/m", "share_of_atoms": 0.218, "formation_energy_eV_per_atom": -1.356, "structure_is_by_analogy": true}, {"formula": "PaSeS", "space_group": "Pnma", "share_of_atoms": 0.054, "formation_energy_eV_per_atom": -1.836, "structure_is_by_analogy": true}], "energy_above_that_mixture_meV_per_atom": 42}, "structure": {"cell": {"a": 4.116, "b": 12.797, "c": 9.913}, "sites": [["Na", "4c", 0, 0.2734, 0.25], ["Pa", "4a", 0, 0, 0], ["Se", "8f", 0, 0.3647, 0.5652], ["S", "4c", 0, 0.9291, 0.25]], "relaxed_in": "r²SCAN+rVV10", "before_relaxation": {"source": "a calculated one from the Alexandria database", "space_group": "Cmcm", "cell": {"a": 4.161, "b": 13.074, "c": 10.001}, "sites": [["Na", "4c", 0, 0.2782, 0.25], ["Pa", "4a", 0, 0, 0], ["Se", "8f", 0, 0.3672, 0.5632], ["S", "4c", 0, 0.9331, 0.25]]}}, "notes_on_the_results": {"notes": ["Through its 6 Se and 2 S, Na shares faces with 2 Na, edges with 4 Na and 6 Pa, and corners with 4 Pa. Through its 4 Se and 2 S, Pa shares edges with 6 Na and 2 Pa, and corners with 4 Na and 2 Pa (Pa–S–Pa 140°).", "The formation energy is relative to bcc Na, tetragonal Pa, trigonal Se and orthorhombic S₈.", "No moments survive from a start with parallel spins.", "The band gap is indirect, from a point near k = (0, 1, 0.38) to the zone-boundary point k = (0.5, 0.5, 0). The least direct gap lies at a point near k = (0, 1, 0.37). Here k is in the reciprocal axes of the conventional cell."]}, "run_times": {"relaxation_and_ground_state": ["The learned potential PET-MAD, first guess at the structure, which DFT may not use (10 atoms): 8 s on 4 vCPUs (AMD EPYC).", "r²SCAN+rVV10 single point, 3 runs (10 atoms): from 15 s (24 k-points) to 30 s (162 k-points) on 4 vCPUs (Intel Xeon), summing to 70 s.", "r²SCAN+rVV10 relaxation (10 atoms, 48 k-points, 6 steps): 27 s on 4 vCPUs (Intel Xeon).", "r²SCAN+rVV10 single point with band energies (10 atoms, 48 k-points, bands at 63 k-points): 7 s on 16 vCPUs (Intel Xeon).", "r²SCAN+rVV10 single point with band energies, 2 runs (10 atoms, 48 k-points): 26 s (bands at 39 k-points) and 26 s (bands at 33 k-points) on 4 vCPUs (Intel Xeon).", "r²SCAN+rVV10+SOC single point with band energies, 2 runs (10 atoms, 24 k-points): 15 s (with a search for the band edges over many further k-points) and 17 s (bands at 12 k-points) on 16 vCPUs (Intel Xeon).", "Together these used 21 vCPU-minutes."]}}